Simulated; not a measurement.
{"formula": "C6H8MnN10O2", "space_group": "Aea2", "property": "relaxed structure and formation energy", "method": {"name": "r²SCAN+rVV10", "program": "dft", "known_error": "On molecular and organic crystals with hydrogen in our tests, none with a Hubbard U, it put 14 formation energies 0.1 eV per atom below their measured enthalpies, and made volumes 5% too small, on average. Its competing phases and elements may have used one too. Put on one zero, their energies agreed within 0.13 meV per atom in nine of ten, but about one magnetic run in fifty ended in another state."}, "notes": ["The hull is built from a list of measured and predicted phases of these elements, in the same method. Most of those were relaxed by a learned potential and then loosely by DFT, which in a few left the potential's cell as it was.", "In our tests the cohesive energies of 22 transition metals missed by 0.4 eV per atom on average, and a compound carries its elements' errors in proportion.", "The formation energy leaves out zero-point energy, which matters with so much hydrogen, and in our tests those of compounds rich in N–H bonds lay 0.06 to 0.19 eV per atom below their measured enthalpies.", "An organic compound can lie far above the hull and still keep, since its bonds change only over high barriers.", "The groups are judged by their atoms' distances, and leave out bonds to metals.", "A label such as C1 counts that element's sites, in the structure's order.", "The formation energy is relative to antiferromagnetic δ-Mn (lower in r²SCAN+rVV10 than its usual form), graphite, O₂ molecules, N₂ molecules and H₂ molecules.", "Our list of phases has no other structure of this formula, so none was compared.", "Without a U, the gap in r²SCAN+rVV10 of a compound with moments on an open d shell can be several times too narrow.", "r²SCAN+rVV10 can choose the wrong magnetic order, or give one to a crystal that really has none."], "values": {"formation_energy_eV_per_atom": -0.214, "energy_above_hull_meV_per_atom": 203, "cohesive_energy_eV_per_atom": 4.73, "band_gap_eV": 2.44, "gap_is_direct": true, "least_direct_gap_eV": 2.44, "density_g_per_cm3": 2.01, "volume_Å3_per_atom": 9.39, "magnetic_order": "antiferromagnetic", "kind_of_order_is_decided_in_this_method": true, "net_moment_μB_per_formula_unit": 0.0, "covalent_groups_of_non_metals_per_formula_unit": {"C3H4N5O": 2}, "dimensions_of_bonding": 2, "is_polar": true, "nearest_neighbours_Å": {"N–H": 1.02, "C–H": 1.09, "C–O": 1.24, "N–N": 1.31, "C–N": 1.33, "Mn–O": 2.13}, "neighbours": {"Mn": "2 O at 2.13 Å and 4 N (2 at 2.22 and 2 at 2.25 Å) [MnO₂N₄ octahedron, angles 80 to 100°]", "C1": "3 H at 1.09 Å and 1 C at 1.49 Å", "C2": "1 O at 1.24 Å, 1 N at 1.35 Å and 1 C at 1.49 Å", "C3": "3 N (1 at 1.33, 1 at 1.34 and 1 at 1.37 Å)", "O": "1 C at 1.24 Å and 1 Mn at 2.13 Å (C–O–Mn 132°)", "N1": "1 H at 1.02 Å and 2 C at 1.35 and 1.37 Å (C–N–C 126°)", "N2": "1 C at 1.34 Å, 1 N at 1.34 Å (C–N–N 105°) and 1 Mn at 2.22 Å", "N3": "2 N at 1.31 and 1.34 Å (111° apart) and 1 Mn at 2.25 Å", "N4": "1 C at 1.33 Å and 1 N at 1.34 Å (C–N–N 104°)", "N5": "2 N at 1.31 and 1.34 Å (108° apart)", "H1, H2 and H3": "1 C at 1.09 Å", "H4": "1 N at 1.02 Å, facing 1 N at 2.09 Å (N–H···N 163°)"}, "lowest_mixture_of_other_formulas": [{"formula": "C3H6N6", "space_group": "P2_1/c", "share_of_atoms": 0.556, "formation_energy_eV_per_atom": -0.23}, {"formula": "NH4CH2O2N", "space_group": "Ibam", "share_of_atoms": 0.136, "formation_energy_eV_per_atom": -0.731, "structure_is_from": "the Materials Project"}, {"formula": "N2", "space_group": "P4_2/mnm", "share_of_atoms": 0.123, "formation_energy_eV_per_atom": -0.047, "structure_is_from": "the Materials Project"}, {"formula": "C", "share_of_atoms": 0.099}, {"formula": "Mn3O4", "space_group": "I4_1/amd", "share_of_atoms": 0.086, "formation_energy_eV_per_atom": -2.125}], "energy_above_that_mixture_meV_per_atom": 203}, "measured": ["Measured at 113 K: a = 9.371 Å, b = 12.181 Å and c = 9.186 Å (Liao et al., CrystEngComm, 2013; COD 7210104). The relaxed volume is 3.2% smaller. In the measured cell, the relaxed fractional coordinates put the farthest atom 0.31 Å from its measured place. One N atom's nearest N in the measured crystal lies at 1.41 Å, and in the relaxed one those two lie 1.34 Å apart. One C atom's nearest O in the measured crystal lies at 1.30 Å, and in the relaxed one those two lie 1.24 Å apart. Either the calculation or the measurement may be at fault, since published coordinates are often much less sure than the cell.", "Measured: volume 9.71 Å³/atom (113 K, diffraction)."], "structure": {"cell": {"a": 9.486, "b": 12.083, "c": 8.851}, "sites": [["Mn", "4a", 0, 0, 0.0031], ["C", "8b", 0.0085, 0.1379, 0.4937], ["C", "8b", 0.0331, 0.2488, 0.5613], ["C", "8b", 0.2062, 0.3525, 0.7053], ["O", "8b", 0.0447, 0.1713, 0.0331], ["N", "8b", 0.1482, 0.2561, 0.651], ["N", "8b", 0.1672, 0.4555, 0.6681], ["N", "8b", 0.1575, 0.4592, 0.3218], ["N", "8b", 0.1856, 0.3517, 0.3007], ["N", "8b", 0.2439, 0.0215, 0.7441], ["H", "8b", 0.0526, 0.1397, 0.3794], ["H", "8b", 0.0622, 0.0734, 0.5569], ["H", "8b", 0.1039, 0.3786, -0.014], ["H", "8b", 0.1994, 0.1844, 0.6798]], "relaxed_in": "r²SCAN+rVV10", "before_relaxation": {"source": "a measured one from the Crystallography Open Database", "space_group": "Aea2", "cell": {"a": 9.371, "b": 12.181, "c": 9.186}, "sites": [["Mn", "4a", 0, 0, 0], ["C", "8b", 0.0105, 0.1371, 0.4972], ["C", "8b", 0.0344, 0.2496, 0.5586], ["C", "8b", 0.1998, 0.3568, 0.7031], ["O", "8b", 0.0419, 0.1724, 0.0002], ["N", "8b", 0.1517, 0.2588, 0.6497], ["N", "8b", 0.1613, 0.4567, 0.6735], ["N", "8b", 0.169, 0.4608, 0.3318], ["N", "8b", 0.1956, 0.3489, 0.3007], ["N", "8b", 0.2456, 0.0214, 0.7572], ["H", "8b", 0.0344, 0.1371, 0.3934], ["H", "8b", 0.0712, 0.0842, 0.5484], ["H", "8b", 0.0899, 0.3834, 0.0097], ["H", "8b", 0.1975, 0.1986, 0.6745]]}}, "notes_on_the_results": {"notes": ["DFT reaches this structure both by itself and after a learned potential has taken the relaxation's first steps. No distortion of lower symmetry was looked for, except any that an order of spins or orbitals brings, so the crystal may be unstable against one.", "The strongest bonds, judged by their lengths, form layers, and the shortest contact between those is N–H at 2.09 Å. Between atoms other than H it is N–N at 3.09 Å.", "The relaxed crystal is itself among the listed phases, and the Materials Project or the COD lists a sample in its space group.", "In rougher runs, whose k-points may differ, another magnetic order has nearly the lowest one's energy, and a gap in r²SCAN+rVV10 that is about 0.3 eV narrower.", "The band gap is direct, at the zone-boundary point k = (0.5, 1, 0). The valence bands are as high at the zone-boundary point k = (0, 0.5, 0.5), to within 0.01 eV. Here k is in the reciprocal axes of the conventional cell."]}, "run_times": {"relaxation_and_ground_state": ["The learned potential PET-OMat, first guess at the structure, which DFT may not use (54 atoms): 14 s on 4 vCPUs (Intel Xeon).", "r²SCAN+rVV10 single point, 10 runs (spin-polarised): from 14 s (54 atoms, 36 k-points, light settings) to 39 s (108 atoms, 18 k-points, light settings) on 16 vCPUs, summing to 4.0 min.", "r²SCAN+rVV10 single point, 2 runs (54 atoms, spin-polarised): 50 s (16 k-points) and 57 s (24 k-points, light settings) on 4 vCPUs (Intel Xeon).", "r²SCAN+rVV10 relaxation, 3 runs (54 atoms, spin-polarised): from 26 s (3×3×3 k-mesh, 2 steps) to 58 s (96 k-points, 2 steps) on 16 vCPUs (AMD EPYC), summing to 2.1 min.", "r²SCAN+rVV10 relaxation, 2 runs (54 atoms, spin-polarised): 4 s (96 k-points, 2 steps) and 7 s (16 k-points, 10 steps) on one H100 GPU.", "r²SCAN+rVV10 single point with band energies, 2 runs (54 atoms, 96 k-points, spin-polarised): 50 s (bands at 40 k-points) and 2.2 min (bands at 43 k-points) on 16 vCPUs (AMD EPYC).", "Together these used 2.6 vCPU-hours and 11 s of an H100."]}}